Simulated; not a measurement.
{"step": "SiI3OC(CH3)(CHC(CH3)(O))* → acac* + SiI3*", "abbreviations": {"acac": "acetylacetonate, C5H7O2"}, "face": "NiSi(010)", "about": "Part of a network of reactions for the thermal atomic layer deposition of NiSi on itself. The slab was cut from the crystal at rev-vdW-DF2's lattice (a = 5.156, b = 3.364, c = 5.600 Å), and is 6.7 Å thick, with its lowest 40% of atoms held and Ni and Si outermost. In rev-vdW-DF2 its surface energy is 16% above that of the lowest face that was tried, (111), at chemical potentials midway between those of the film's equilibria with its two neighbouring solids. In rev-vdW-DF2's tests of this slab with Cl, CO and an adatom, a finer k-mesh than the energies' moved an energy of adsorption by up to 0.01 eV (0.9%), a wider cell (where the site was the same) by 0.05 eV (3.9%), and more held layers by 0.03 eV (2.3%), where the percentages are of those energies' mean size. Large adsorbates in the wide cell also shift the top atoms sideways, by up to 0.5 Å, which those tests don't cover. ", "method": "Plane-wave PAW DFT in our DFT code. rev-vdW-DF2 made the structures and vibrations, from starts that learned potentials proposed, and r²SCAN+rVV10, optB88-vdW and RPBE are single points on those structures. optB88-vdW is close kin to rev-vdW-DF2, so their agreement shows little, and RPBE has no dispersion, so it binds large fragments too weakly. A star marks what is adsorbed. Each fragment is alone in its cell on a clean face, where a film that grows is crowded and rough. Energies are electronic, with no zero-point energy unless they say so. The slab is Ni60Si60, with its lowest 48 atoms held, in a cell of 1.73 nm² by 25 Å, with a dipole correction. Its k-mesh is 2×2 shifted for structures and 3×3 shifted for energies, which are extrapolated from a Gaussian smearing of 0.2 eV. Each energy had a search for lower electronic states. rev-vdW-DF2's also tested for a magnet, and the other methods have spin only where it found one. Wavenumbers are with the slab held still, so by the reduced mass the stretch of a bond to one of its atoms is too low, by up to about half where that atom is much the lighter. Reactants and products are each at their lowest found, and apart, from runs that aren't among those timed here. For a metal complex that any cycle doses, a whole silane, H2, O2, O3 and N2O, that is only among the forms in which it lands from the gas. Free molecules and solids were relaxed in rev-vdW-DF2 too, in cells and meshes of their own, and each method has one cutoff for them and the slab. Atoms count as bonded within 1.22 times the sum of their covalent radii plus 0.1 Å, and hollows of different stacking aren't told apart.", "search": "The learned potential PET-MAD began 36 scans and 80 guesses with the bonds half made, and refined the lowest. Another learned potential climbed from 32 copies of the lowest tops. DFT tried 4 of the lowest paths, and a lower one may exist. Moves between sites and conformers are taken to be faster than the step. One calculator jumped between all these structures, which is the likely cause of any warning on its trajectory's energy.", "known_errors": ["Against 15 barriers of small molecules on Ru, Rh, Ir and NiAl, derived from measurements (three are those of functionals that match molecular beams, one of them RPBE), the mean absolute error was 0.41 eV (46% of the mean size) in rev-vdW-DF2, 0.50 (55%) in r²SCAN+rVV10, 0.35 (39%) in optB88-vdW and 0.16 (18%) in RPBE. On average rev-vdW-DF2 put the 7 from the gas 0.56 eV (77%) too low, the 5 splittings on the surface 0.29 eV (31%) too low and the 3 recombinations 0.28 eV (22%) too high. In rev-vdW-DF2, 29 differences between them of over 0.2 eV (0.87 on average) were 58% off, and 86% had the right sign. So rev-vdW-DF2 missed our pass mark (0.2 eV and 25%, with differences under 50% off and 85% right in sign). RPBE met it. Trends between faces are barely tested. No measured case had a halogen, a precursor or a large ligand, or was on Mo or a silicide.", "A random 162 steps were searched again on PET-MAD alone, about three times as hard and from another seed. In rev-vdW-DF2 its top was over 0.1 eV lower (about 14% of a typical barrier) in 24, and that much higher in 11. Only 10 of the lower ones were converged saddles that lead to the products, and those were at most 0.5 eV lower.", "As a test of the program alone, VASP made r²SCAN+rVV10 single points on the same structures for 1099 steps of smaller fragments without spin. Its barriers differed from our DFT code's by a mean 0.004 eV (0.6% of their mean size), and by at most 0.03."], "outcome": "On the lowest proposed path DFT couldn't converge this step's saddle, so the barrier is only an estimate, which may be too high or too low. The top is no stationary point: DFT relaxed it with its reacting coordinates held where PET-MAD's path was highest, and with springs on any other bond within the adsorbate that was about to part. ", "in_rev-vdW-DF2": {"apart": {"SiI3OC(CH3)(CHC(CH3)(O))*": "C to 1 Ni and 1 Si; O to 1 Si; C to 1 Si (×2); I to 1 Ni (×2)", "acac*": "C to 1 Ni and 1 Si; O to 1 Si (×2); C to 1 Ni; C to 1 Si", "SiI3*": "I to 1 Ni (×2); Si to 1 Si; I to 1 Ni and 2 Si"}, "at_the_top": {"bonds_to_the_slab_Å": {"C5–Ni(s)": [2.21], "C5–Si(s)": [2.33], "O6–Si(s)": [1.7], "C7–Ni(s)": [2.15], "C9–Si(s)": [1.99], "O14–Si(s)": [1.77], "I17–Ni(s)": [2.62, 2.69], "I17–Si(s)": [3.11]}, "own_bonds_Å": {"C1–C5": 1.5, "C5–O6": 1.41, "C5–C7": 1.39, "C7–C9": 1.51, "C9–C10": 1.53, "C9–O14": 1.51, "O14–Si15": 2.16, "Si15–I16": 2.6, "Si15–I17": 3.01, "Si15–I18": 2.55}, "bader_charge_e": -2.36, "bader_charges_e": {"C1": 0.04, "C5": 0.36, "O6": -1.31, "C7": -0.1, "C9": -0.17, "C10": 0.01, "O14": -1.32, "Si15": 0.95, "I16": -0.41, "I17": -0.23, "I18": -0.42}, "work_function_eV": {"clean": 5.02, "with_it": 5.09}, "d_band_centre_of_the_bonded_atoms_when_clean_eV": -1.77, "largest_move_of_a_slab_atom_Å": 0.25, "wavenumbers_cm-1": "21i 2i 22 34 40 50 69 73 100 108 119 140 172 179 221 230 253 265 288 299 306 316 361 398 476 497 565 598 654 686 813 840 908 988 995 1007 1067 1117 1136 1249 1351 1353 1405 1413 1420 1434 1488 2913 2936 2964 3005 3021 3030 3035"}}, "notes": ["SiI3OC(CH3)(CHC(CH3)(O))* is taken as it lands from the gas, with no full bond from its Si to the slab. A form with one may be much lower, and may be the one in which it lands on another face.", "Whatever has over nine atoms other than H is in a wider cell than the rest. Each energy is taken against its own cell's clean slab.", "In RPBE the top lies below the reactants or the products, so the barrier is only the rise to the higher of those."], "doubts": ["Some of these results are doubtful; see the notes after them."], "notes_on_the_results": {"doubts": ["On PET-MAD the molecule broke as it landed in 23 of 112 tries, so it probably also has a faster way to split than this one."]}, "run_times": ["a search for a fragment's poses with the learned potential PET-MAD (138 atoms): 1,686 s on 16 vCPUs (Intel Xeon).", "a search for a step's saddles with the learned potential PET-MAD (138 atoms): 5,049 s on 16 vCPUs (Intel Xeon).", "rev-vdW-DF2 search for a saddle and its ends in our DFT code, with the learned potential PET-MAD choosing the steps (138 atoms): 18,202 s on 16 vCPUs (Intel Xeon).", "rev-vdW-DF2 relaxation of a slab in our DFT code (120 atoms): 128 s on 16 vCPUs (Intel Xeon).", "rev-vdW-DF2 single point on a slab in our DFT code, with a search for lower electronic states, 3 runs (120 to 138 atoms): 95 to 1,863 s each on 16 vCPUs (Intel Xeon).", "r²SCAN+rVV10 single point on a slab in our DFT code, with a search for lower electronic states, 2 runs (120 to 138 atoms): 472 to 624 s each on 16 vCPUs (Intel Xeon).", "optB88-vdW single point on a slab in our DFT code, with a search for lower electronic states, 2 runs (120 to 138 atoms): 124 to 131 s each on 16 vCPUs (AMD EPYC).", "RPBE single point on a slab in our DFT code, with a search for lower electronic states, 2 runs (120 to 138 atoms): 77 to 119 s each on 16 vCPUs (AMD EPYC, Intel Xeon).", "searches for saddles and their ends with a learned potential, and not DFT (138 atoms): 30 s on one shared H100.", "rev-vdW-DF2 force constants of an adsorbate by finite differences in our DFT code, 3 runs (138 atoms): 1,229 to 1,763 s each on 16 vCPUs (AMD EPYC, Intel Xeon)."]}